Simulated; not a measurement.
{"formula": "SrLaCrO4", "space_group": "I4mm", "property": "surface energy and band edges", "of": {"face": "(1 1 0)", "termination": "half a plane of O, with SrLaCrO2 at 1.37 Å beneath it as cut"}, "method": {"name": "r²SCAN+U (U = 1 eV on Cr) on a slab, with HSE06 for the band edges that are marked so", "program": "dft", "known_error": "Magnets with a gap are untested, and on ten faces of other crystals ionisation energies were on average 0.8 eV too low in r²SCAN and 0.4 eV off in HSE06, and up to 1.7 and 1.1 too low. No slab in those tests had a U."}, "notes": ["The slab was started in the crystal's magnetic order, and no other was tried at the face.", "The band edges are the crystal's own, and leave out the face's states in the gap.", "The moments are sizes, for each element's outermost atoms, however deep those lie. Each is within a sphere whose radius is about 0.4 of its atom's shortest bond, so a change in that bond at the face changes the value by that alone.", "The cut leaves half of one plane on each side, and a face that ends in a whole plane can have very different values.", "The cut breaks 11.8 La–O (2.57 to 2.75 Å), 11.8 Sr–O (2.65 to 2.76 Å) and 5.9 Cr–O (1.94 Å) bonds per nm², for the two new faces together.", "With a U, the d or f electrons at a face may have several states, and no other was sought.", "The slab is bare and stoichiometric. A learned potential (PET-OMat) chose its cut and starting positions, from which r²SCAN+U relaxed it, with its middle held. A reconstruction may have been missed.", "The remaining notes are on the crystal's structure and ground state.", "In our tests on oxides, the gap in r²SCAN with a U missed measured ones by 0.5 eV on average, and was about as often too wide as too narrow.", "r²SCAN+U can choose the wrong magnetic order, or give one to a crystal that really has none."], "caution": "Some of these results are doubtful; see the notes after them.", "structure": {"cell": {"a": 3.871, "c": 12.416}, "sites": [["Sr", "2a", 0, 0, 0], ["La", "2a", 0, 0, 0.2824], ["Cr", "2a", 0, 0, 0.6387], ["O", "2a", 0, 0, 0.4724], ["O", "2a", 0, 0, 0.804], ["O", "4b", 0, 0.5, 0.1458]], "relaxed_in": "r²SCAN+U (U = 1 eV on Cr)", "starting_structure": "a calculated one, made by putting other elements into a structure from the Materials Project or the Crystallography Open Database and relaxing it with the learned potential PET-OMat", "slab": {"atoms": 42, "thickness_A": 16.4, "surface_cell": {"a": 5.48, "b": 6.78, "gamma": 113.8}}}, "values": {"surface_energy_J_per_m2": 1.33, "ionisation_energy_eV": 4.8, "electron_affinity_eV": 2.32, "ionisation_energy_hse06_eV": 5.69, "electron_affinity_hse06_eV": 1.99, "gap_at_face_eV": 2.05, "filled_surface_states_above_valence_top_eV": 0.18, "empty_surface_states_below_conduction_bottom_eV": 0.24, "tensile_surface_stress_averaged_over_directions_N_per_m": 0.6, "outer_atoms_move_out_from_slab_middle_A": {"O": -0.28}, "moment_within_spheres_of_topmost_atoms_μB": {"Cr": 2.25}, "their_moment_within_spheres_in_the_crystal_μB": {"Cr": 2.32}}, "ground_state": {"method": "r²SCAN+U", "program": "dft", "energy_above_hull_meV_per_atom": 0, "magnetic_order": "antiferromagnetic"}, "notes_on_the_results": {"notes": ["Those differ slightly, which adds to the error of any difference between the runs, and can by itself fail a check.", "The surface stress isn't converged with thickness: a thinner slab gives 0.3 N/m."]}, "run_times": {"this_property": ["The learned potential PET-OMat, first guess at the structure, which DFT may not use (14 atoms): 10 s on 4 vCPUs (AMD EPYC).", "The learned potential PET-OMat, screening and relaxations of candidate slabs, 6 runs: from 71 s (at most 96 atoms, 1 face) to 5.0 min (at most 96 atoms, 10 faces) on 16 vCPUs (AMD EPYC), summing to 16 min.", "r²SCAN+U single point, 2 runs (42 atoms, spin-polarised, cell with vacuum): 2.8 min (16 k-points) and 15 min (100 k-points) on 16 vCPUs (AMD EPYC).", "r²SCAN+U single point, 4 runs (14 atoms, spin-polarised): from 14 s (4×4×4 k-mesh) to 22 s (81 k-points) on 4 vCPUs (AMD EPYC), summing to 73 s.", "r²SCAN+U single point, 18 runs (spin-polarised): from 14 s (14 atoms, 78 k-points) to 15 min (70 atoms, 56 k-points, cell with vacuum) on 16 vCPUs, summing to 66 min.", "r²SCAN+U relaxation in a fixed cell, 4 runs (spin-polarised, cell with vacuum): from 42 s (28 atoms, 9 k-points, 6 steps) to 8.0 min (126 atoms, 6 k-points, 7 steps) on 16 vCPUs, summing to 12 min.", "r²SCAN+U single point with band energies, 2 runs (spin-polarised, cell with vacuum): 2.3 min (42 atoms, 12 k-points, bands at 29 k-points) and 7.7 min (126 atoms, 6 k-points, bands at 14 k-points) on 16 vCPUs (AMD EPYC).", "r²SCAN+U single point with band energies (14 atoms, 36 k-points, bands at 1 k-point, spin-polarised): 11 s on 4 vCPUs (AMD EPYC).", "HSE06 single point (14 atoms, 36 k-points, spin-polarised): 13 s on 16 vCPUs (AMD EPYC).", "HSE06 single point, 2 runs (spin-polarised, cell with vacuum): 83 s (28 atoms, 6 k-points) and 4.2 min (84 atoms, 2 k-points) on 16 vCPUs (AMD EPYC).", "Together these used 34 vCPU-hours.", "These runs were for 7 cuts of its faces together."]}}